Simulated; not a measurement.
{"formula": "CdZn3S4", "space_group": "P-43m", "property": "point defect", "of": {"defect": "S on Zn's site"}, "method": {"name": "r²SCAN supercell at one k-point, searched from several starting structures in PBEsol, corrected for its size, and set against HSE06's band edges", "program": "VASP 6.6.1, with our DFT code for the band edges and the permittivity, and pydefect 0.10.1 for the correction", "known_error": "This sort of defect wasn't checked systematically, but donors' levels deeper than 0.1 eV were 0.4 eV from measured ones on average, and anion vacancies' 0.6 eV; formation energies were 0.5 eV off for Schottky and Frenkel pairs, nearly all in halides, and a like calculation of neutral oxygen vacancies was 0.8 eV off."}, "notes": ["The remaining notes are on the crystal's structure and ground state.", "The gap in r²SCAN is typically 20 to 30% too narrow, by our tests."], "caution": "Some of these results are doubtful; see the notes after them.", "structure": {"cell": {"a": 5.511}, "sites": [["Cd", "1a", 0, 0, 0], ["Zn", "3c", 0, 0.5, 0.5], ["S", "4e", 0.2625, 0.2625, 0.2625]], "relaxed_in": "r²SCAN", "starting_structure": "a calculated one from the Materials Project"}, "values": {"host_band_gap_eV": 2.94, "stable_charges": [2, 1, 0, -1, -2], "transition_levels": [{"charges": "+2/+1", "above_valence_band_eV": 0.06, "below_conduction_band_eV": 2.88}, {"charges": "+1/0", "above_valence_band_eV": 0.72, "below_conduction_band_eV": 2.22}, {"charges": "0/-1", "above_valence_band_eV": 2.07, "below_conduction_band_eV": 0.87}, {"charges": "-1/-2", "above_valence_band_eV": 2.23, "below_conduction_band_eV": 0.71}], "formation_energy_with_fermi_level_at_valence_band_top_eV": {"+3": 1.65, "+2": 1.25, "+1": 1.3, "0": 2.02, "-1": 4.09, "-2": 6.33}, "formation_energy_with_fermi_level_in_mid_gap_eV": 2.02, "growth_for_these_energies": {"favours_the_defect": "most", "chemical_potentials_from_elements_at_0_K_eV": {"S": 0.0, "Zn": -1.96}, "in_equilibrium_with": ["the phases into which the crystal would decompose, in its place", "elemental S", "solid ZnS from the Materials Project"]}, "opposite_growth": {"chemical_potentials_from_elements_at_0_K_eV": {"S": -1.62, "Zn": -0.34}, "in_equilibrium_with": ["the phases into which the crystal would decompose, in its place", "elemental Cd", "solid CdS from the Materials Project", "solid ZnS from the Materials Project"], "adds_to_formation_energy_eV": 3.24}, "unpaired_electrons": {"+2": 0, "+1": 1, "0": 0, "-1": 1, "-2": 0}, "capture_of_a_carrier": {"charge_before": -1, "captures": "hole", "zero_phonon_line_eV": 2.07, "relaxation_energy_eV": 1.17, "mean_phonon_energy_meV": 13, "huang_rhys_factor": 92.0, "classical_barrier_to_nonradiative_capture_eV": 0.17, "emission_peak_if_radiative_eV": 0.89, "emission_width_at_300_K_eV": 0.59}}, "ground_state": {"method": "r²SCAN", "program": "our DFT code", "energy_above_hull_meV_per_atom": 18, "magnetic_order": "none"}, "notes_on_the_results": {"notes": ["Charges from +4 to −2 were calculated, in a supercell of 48 atoms whose images lie 9.5 Å apart. There, at one mean-value k-point, away from Γ, VASP relaxed 25 defect structures with PBEsol, and then, with r²SCAN, the best at each charge that the defect held. A relaxation stops, often at its first step in the second functional, once it is predicted to gain under 4 meV more in the first or 8 meV in the second, and that gain is counted. One that runs out of steps may have up to 50 meV left. The size correction (after Kumagai and Oba) uses a static permittivity of 8.8.", "Aligned by the mean electrostatic potential, HSE06's valence-band top lies 0.44 eV below r²SCAN's, and its conduction-band bottom 0.20 eV above r²SCAN's, whose gap is 2.30 eV with the supercell's settings. Unless it is said below, a deep level stays put while those edges move, so its depth changes by that edge's shift.", "At a charge of +2, it has 2 S at 2.07 to 2.11 Å, where Zn had 4 S at 2.35 Å (of which 2 S are now 2.72 to 2.76 Å away), and lies 0.3 Å off the site. At a charge of +1, with one unpaired electron and 74% of the atoms' spin on three S, it has 2 S at 2.10 Å, where Zn had 4 S at 2.35 Å (of which 2 S are now 2.94 Å away), and lies 0.6 Å off the site. At a charge of 0, it has 2 S at 2.14 Å, where Zn had 4 S at 2.35 Å (of which 2 S are now 2.85 to 3.28 Å away), and lies 0.9 Å off the site. At a charge of −1, with one unpaired electron and 53% of the atoms' spin on one S, it has 1 S at 2.11 Å, where Zn had 4 S at 2.35 Å (of which 3 S are now 2.77 to 3.31 Å away), and lies 1.1 Å off the site. At a charge of −2, it has 1 S at 2.13 Å and 1 Cd at 2.55 Å, where Zn had 4 S at 2.35 Å (of which 3 S are now 2.87 to 3.35 Å away), and lies 1.5 Å off the site, and one S atom has moved 0.9 Å away from the defect's site.", "These energies put the crystal 18 meV per atom above its competing phases of other formulas, which is within the functional's error, so it is taken as level with them, which narrows the chemical potentials' range or fixes them.", "At a charge of −1 the defect can capture a hole from the valence-band top, which frees 2.07 eV. The atoms then move, by 8.2 amu^½ Å in mass-weighted distance, and give 1.17 eV to phonons, so the emission peaks at 0.89 eV. Of that relaxation, 0.12 eV is the correction for the cell's size, mostly for the ions' polarisation beyond it. The motion and its forces are only those within the cell. By the forces that set off that motion, the phonons' mean energy is 13 meV, and so the Huang–Rhys factor is 92. That makes the band 0.29 eV wide at half its height in the cold, and 0.59 eV at 300 K. The two states' parabolas cross 0.17 eV up, which is the classical barrier to capture without light. Any error in HSE06's gap passes into these energies. Stiff modes rule the phonons' mean energy, so the Huang–Rhys factor is a lower bound. In our tests in GaN, this method's emission peaks were 0.15 to 0.9 eV too low.", "That near the valence-band top, and at so high a charge, (+2/+1) may not lie in the gap at all, given the error of the correction for the cell's size.", "With the Fermi level at the valence-band top, the formation energy is 2.73 eV at a charge of +4. By these runs that charge is never stable, and in a larger cell the defect may not keep it.", "At a charge of +3, where it isn't stable, the last carriers may be the band's own, which only so small a cell holds near the defect. The size correction reaches 1.9 eV, so the energy at a charge of +3 is less sure. The level (+2/+1) lies inside r²SCAN's own valence band, and would leave the gap if it moved with that edge to HSE06's. The charge −1 is stable by only 0.08 eV, which is within this method's error, so it may not be stable at all. Only the nearest neighbours are listed, so longer bonds may be left out. HSE06 often makes so wide a gap too narrow, by a few tenths of an eV or, in the widest, by over 2 eV, so levels may lie further from one edge or both than is given, and one just inside the true gap may be missed. The edges' error also passes into the formation energies of charged states, and of those with a shallow or localised carrier."]}, "run_times": {"this_property": ["Our DFT code, r²SCAN single point (8 atoms, 54 k-points): 9 s on 4 vCPUs (Intel Xeon).", "Our DFT code, HSE06 single point with band energies (8 atoms, 54 k-points, bands at 1 k-point): 18 s on 16 vCPUs (AMD EPYC).", "Our DFT code, r²SCAN single point with band energies (8 atoms, 108 k-points, bands at 4 k-points): 9 s on 4 vCPUs (AMD EPYC).", "Our DFT code, r²SCAN DFPT Γ-point phonons, permittivity and Born charges with their ground state (8 atoms, 5×5×5 k-mesh, further k-points of its own for the field's response): 16 s on 16 vCPUs (AMD EPYC).", "pydefect, finite-size charge corrections, 27 runs: 2 to 3 s each on 4 vCPUs, summing to 55 s.", "Its runs, timed or not, include those on the perfect crystal, and any on an element, but not those behind its hull of competing phases."]}}